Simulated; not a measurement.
{"property": "hyperfine couplings of a paramagnetic defect, as ESR and ENDOR would see them", "host": "zinc-blende InP", "formula": "InP", "defect": "a vacancy of P", "symbol": "v_P", "charge": 0, "spin_S": "1/2", "method": "Every coupling is calculated by DFT, and not measured, in the plane-wave PAW program VASP 6.6.1 (a patched build), with the tensors as in Szász, Hornos, Marsman and Gali (Phys. Rev. B 88, 075202). Each is under its method's name: the screened hybrid HSE06; DD-PBE0, an unscreened hybrid with a share of 1/ε∞ = 0.103 of exact exchange (with ε∞ from r²SCAN in our DFT code); the meta-GGA r²SCAN; or the GGA PBEsol. With less exact exchange a trapped carrier tends to spread further. The cell has 216 sites, on r²SCAN's lattice from our DFT code, with one mean-value k-point, a cutoff of 280 eV and the PAW files In and P_GW. The starting structure and the spin came from an earlier search over sites, shapes and spins, in r²SCAN and HSE06 in our DFT code. HSE06 relaxed it at that spin, aiming at forces under 0.05 eV/Å. Each method was then made self-consistent at that one structure and spin, from HSE06's orbitals. To show the one k-point's error, which is probably smaller in the hybrids, PBEsol was also run on a 2×2×2 Monkhorst–Pack mesh. It leaves out the frozen core's polarisation at In and P. No quadrupole coupling is given for In, as the field gradient there depends too much on the PAW file or on spin–orbit coupling. The calculation is scalar-relativistic, with no spin–orbit coupling, and so has no g shift and no orbital term. It has no vibrations either. Nuclear spins, moments and abundances are from EasySpin's table, after Stone (IAEA INDC(NDS)-0658 and 0650).", "lab_check": "For nuclei other than transition-metal guests' own, the method passed its check against 73 measured couplings of 45 centres: HSE06's median error in a coupling's size was 7%, with 65 within 30%. DD-PBE0's was 7%, r²SCAN's 10% and PBEsol's 19%. HSE06's median error in 16 measured quadrupole couplings' sizes was 8%, and 58 of 71 centres had the point group of their source's model. Signs weren't checked, and many of the measured values were read from abstracts or from others' tables. Another 8 measured centres have no finished calculation.", "known_error": "In tests in HSE06 on a few centres, the largest coupling of the atom with the most spin changed by up to 7% in a cell twice as large (5 centres, in SiC, AlN, Si₃N₄ and HfO₂), by up to 3% with a higher cutoff and finer grids (9 centres), and by under 1% when relaxed further (10). In the first two of those tests, weaker couplings changed by up to 11% and 6%. All of those were at the Γ point. For five more centres in smaller cells of InGaZnO₄, In₂O₃ and ZnO, three of them at a mean-value point, the higher cutoff and finer grids changed none by over 4%. In narrower gaps the spin reaches further, and the errors are larger: for Se⁺ in Si, in PBEsol, 512 sites on a mesh changed the nearest Si's coupling by about 20%, and a weaker one by over a factor of two. Each PAW file was tested on a few small radicals or free ions, against all-electron X2C in PySCF in the same functional, with the coupling's operator by our own code. Each isotope below has VASP's error in a for the worst test with s-like spin, and for the worst with pure p or d spin, whose a comes from polarisation alone, where there was such a test. Those errors are percentages of the all-electron HSE06 value, and a positive one lies on the side away from zero. With p or d spin, much of r²SCAN's and PBEsol's difference from HSE06 in a is this error in the core's treatment, so b and the atoms' spins compare the functionals more fairly. The field gradients weren't tested in that way. Quadrupole couplings of B, Zn, Ga, Ge and In may be somewhat off. Searching 61 defects again, with three times the random moves, found a lower state at 7 of their 183 stable charges (4%).", "definitions": "Couplings are for H = S·A·I, with the state's whole spin S, and include the sign of the isotope's magnetic moment. The isotropic part a is the contact term. The axial part b is half of the dipolar principal value of largest size, so an axial tensor has a + 2b along its axis and a − b across it. At g = 2, 28.0 MHz splits a line by 1 mT. Vzz is the electric field gradient's principal value of largest size, and η is |Vxx − Vyy|/|Vzz|. In the methods other than HSE06, b and Vzz are from the principal values whose axes lie nearest to HSE06's. An atom's spin is the net spin, in electrons, of all the space that is nearer to it than to any other atom, so a vacancy's is shared among its neighbours. The parts by angular momentum are those within its PAW sphere, which misses much of a diffuse orbital and can take in some of a neighbour's. Places are in Å from the defect's middle. They and the axes are in the Cartesian frame of the primitive cell below. A small v is a vacancy.", "notes": ["In the search this charge was never the lowest, at any Fermi level in the gap, so it would be seen only out of equilibrium, as after light or irradiation.", "In HSE06, DD-PBE0, r²SCAN and PBEsol the spin has clearly less symmetry than the point group given, so the values there are means over unlike nuclei or directions."], "structure_in_HSE06": {"in_words": "A 4-fold site of P is empty.", "atoms_as_element_x_y_z_spin": ["In 1.48 1.23 -1.23 0.13", "In -1.49 1.25 1.23 0.13", "In 1.50 -1.24 1.24 0.13", "In -1.49 -1.24 -1.25 0.13"]}, "spin_on_all_atoms_by_element": {"HSE06": {"In": 0.61, "P": 0.4}, "DD-PBE0": {"In": 0.58, "P": 0.42}, "r²SCAN": {"In": 0.58, "P": 0.42}, "PBEsol": {"In": 0.56, "P": 0.44}, "PBEsol on the mesh": {"In": 0.56, "P": 0.44}}, "isotopes": {"¹¹⁵In": {"I": "9/2", "γ/2π_MHz/T": 9.386, "Q_barn": 0.77, "natural_abundance_percent": 95.71, "tests_on_radicals": {"with s-like spin": {"all_electron_a_in_HSE06_MHz": 3007, "VASP's_error_percent": {"HSE06": -1, "r²SCAN": 1, "PBEsol": 4}}, "with pure p spin": {"all_electron_a_in_HSE06_MHz": -489, "VASP's_error_percent": {"HSE06": 8, "r²SCAN": 53, "PBEsol": 2}}, "VASP's_error_in_b_in_HSE06_percent": 2}}, "³¹P": {"I": "1/2", "γ/2π_MHz/T": 17.251, "natural_abundance_percent": 100.0, "tests_on_radicals": {"with s-like spin": {"all_electron_a_in_HSE06_MHz": 1159, "VASP's_error_percent": {"HSE06": 2, "r²SCAN": -4, "PBEsol": 3}}, "with pure p spin": {"all_electron_a_in_HSE06_MHz": 131, "VASP's_error_percent": {"HSE06": 14, "r²SCAN": -21, "PBEsol": 31}}, "VASP's_error_in_b_in_HSE06_percent": -1}}}, "about_the_shells": "No symmetry was imposed on the runs. The approximate point group has those of the crystal's operations that keep the nearby atoms within 0.07 Å (0.2 Å in a flexible network, if its bonds match), and the main spins and their couplings within 15%, in HSE06 or on a mesh if one was run. Spins and tensors are averaged over it, since the supercell and its k-point often have less symmetry than the defect. Where they split like nuclei by more than that, the group found is too low. A shell is the nuclei of one element that lie about as far from the defect's middle and whose principal values match within about 5% of the largest, by symmetry or by chance. Its values are their mean, and its place, neighbours and axis are those of one of them. Only the defect's own atoms, those with the most spin and the most strongly coupled are given, and none that lies nearly as close to the defect's image in the next cell. The values are for one frozen structure, whose spin can be gathered on fewer atoms than ESR finds. A real centre that hops or tunnels between like distortions shows their average, and one on another of the host's sites may differ.", "approximate_point_group": "D2d", "shells": [{"nucleus": "¹¹⁵In", "count": 4, "role": "the one with the most spin in HSE06", "place_Å": "1.50 -1.24 1.24", "neighbours": "3 P at 2.57 to 2.65 Å", "spin_on_each_atom": {"HSE06": 0.127, "DD-PBE0": 0.119, "r²SCAN": 0.12, "PBEsol": 0.109, "PBEsol on the mesh": 0.109}, "spin_in_its_sphere_in_HSE06": {"s": 0.036, "p": 0.058, "d": 0.007}, "isotropic_a_MHz": {"HSE06": 937, "DD-PBE0": 913, "r²SCAN": 944, "PBEsol": 874, "PBEsol on the mesh": 881}, "axial_b_MHz": {"HSE06": 36.4, "DD-PBE0": 33.4, "r²SCAN": 36.7, "PBEsol": 28.9, "PBEsol on the mesh": 29.1}, "principal_values_in_HSE06_MHz": [1010, 904, 898], "axis_of_b_in_HSE06": "0.30 -0.67 0.67"}, {"nucleus": "³¹P", "count": 8, "place_Å": "-2.96 -0.02 2.92", "from_the_nearest_atom_with_the_most_spin_Å": 2.57, "neighbours": "4 In at 2.55 to 2.57 Å", "spin_on_each_atom": {"HSE06": 0.04, "DD-PBE0": 0.04, "r²SCAN": 0.042, "PBEsol": 0.038, "PBEsol on the mesh": 0.038}, "spin_in_its_sphere_in_HSE06": {"s": 0.004, "p": 0.019}, "isotropic_a_MHz": {"HSE06": 83.0, "DD-PBE0": 78.5, "r²SCAN": 86.8, "PBEsol": 77.4, "PBEsol on the mesh": 77.8}, "axial_b_MHz": {"HSE06": 12.5, "DD-PBE0": 12.3, "r²SCAN": 12.7, "PBEsol": 11.3, "PBEsol on the mesh": 11.4}, "principal_values_in_HSE06_MHz": [108, 71.1, 69.9], "axis_of_b_in_HSE06": "-0.62 -0.36 0.70"}, {"nucleus": "¹¹⁵In", "count": 8, "place_Å": "4.42 -4.42 1.48", "from_the_nearest_atom_with_the_most_spin_Å": 4.33, "neighbours": "4 P at 2.56 to 2.57 Å", "spin_on_each_atom": {"HSE06": 0.009, "DD-PBE0": 0.009, "r²SCAN": 0.009, "PBEsol": 0.01, "PBEsol on the mesh": 0.01}, "spin_in_its_sphere_in_HSE06": {"s": 0.003, "p": 0.006, "d": 0.002}, "isotropic_a_MHz": {"HSE06": 62.6, "DD-PBE0": 65.3, "r²SCAN": 63.5, "PBEsol": 70.6, "PBEsol on the mesh": 70.9}, "axial_b_MHz": {"HSE06": 4.12, "DD-PBE0": 4.02, "r²SCAN": 4.18, "PBEsol": 3.79, "PBEsol on the mesh": 3.82}, "principal_values_in_HSE06_MHz": [70.8, 58.9, 58.0], "axis_of_b_in_HSE06": "0.47 -0.44 0.76"}, {"nucleus": "³¹P", "count": 8, "place_Å": "5.89 0.00 -5.90", "from_the_nearest_atom_with_the_most_spin_Å": 6.54, "neighbours": "4 In at 2.56 Å", "spin_on_each_atom": {"HSE06": 0.007, "DD-PBE0": 0.008, "r²SCAN": 0.008, "PBEsol": 0.008, "PBEsol on the mesh": 0.008}, "spin_in_its_sphere_in_HSE06": {"p": 0.004}, "isotropic_a_MHz": {"HSE06": 16.9, "DD-PBE0": 17.9, "r²SCAN": 19.2, "PBEsol": 21.1, "PBEsol on the mesh": 20.9}, "axial_b_MHz": {"HSE06": 2.15, "DD-PBE0": 2.26, "r²SCAN": 2.38, "PBEsol": 2.28, "PBEsol on the mesh": 2.33}, "principal_values_in_HSE06_MHz": [21.3, 14.9, 14.7], "axis_of_b_in_HSE06": "-0.58 0.38 0.72"}, {"nucleus": "³¹P", "count": 4, "place_Å": "0.06 -2.81 2.81", "from_the_nearest_atom_with_the_most_spin_Å": 2.65, "neighbours": "4 In at 2.56 to 2.65 Å", "spin_on_each_atom": {"HSE06": -0.005, "DD-PBE0": -0.003, "r²SCAN": -0.005, "PBEsol": -0.002, "PBEsol on the mesh": -0.002}, "spin_in_its_sphere_in_HSE06": {"p": -0.003}, "isotropic_a_MHz": {"HSE06": -12.0, "DD-PBE0": -7.07, "r²SCAN": -11.7, "PBEsol": -2.32, "PBEsol on the mesh": -3.15}, "axial_b_MHz": {"HSE06": -1.96, "DD-PBE0": -1.44, "r²SCAN": -1.92, "PBEsol": -0.99, "PBEsol on the mesh": -1.01}, "principal_values_in_HSE06_MHz": [-15.9, -10.3, -9.72], "axis_of_b_in_HSE06": "0.60 0.57 -0.57"}], "agreement_between_methods": {"about": "Each is against HSE06. The overlap is 1 − Σ|s − s′|/Σ(|s| + |s′|) over all atoms, and is 1 where their spins are the same. The counts and the mean are over the shells above that have a principal value of 5 MHz or more in HSE06, and the mean is of the changes' sizes, in the principal value whose axis lies nearest to that of HSE06's largest.", "DD-PBE0": {"overlap_of_the_atoms'_spins": 0.96, "shells_with_the_same_sign_of_a": "5 of 5", "same_strongest_shell": true, "mean_change_in_the_largest_principal_value_percent": 11}, "r²SCAN": {"overlap_of_the_atoms'_spins": 0.97, "shells_with_the_same_sign_of_a": "5 of 5", "same_strongest_shell": true, "mean_change_in_the_largest_principal_value_percent": 4}, "PBEsol": {"overlap_of_the_atoms'_spins": 0.91, "shells_with_the_same_sign_of_a": "5 of 5", "same_strongest_shell": true, "mean_change_in_the_largest_principal_value_percent": 24}}, "host_crystal": {"space_group": "F-43m", "primitive_cell_Å": ["2.9534 -2.9534 0.0000", "-2.9534 0.0000 -2.9533", "2.9534 2.9534 0.0000"], "supercell_matrix": [[-3, -6, -3], [-3, 0, 3], [-3, 0, -3]], "nearest_image_Å": 17.7}, "run_times": ["a rough start in PBEsol or PBEsol+U, an HSE06 relaxation, and the couplings in HSE06 and then in the three other methods, and in PBEsol on a mesh, in VASP (215 atoms): 8,416 s on 32 vCPUs (Intel Xeon)."]}